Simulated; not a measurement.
{"material": "amorphous SiO₂/largely crystalline HfO₂ with an oxide layer of 75% Eu and 25% Ga", "family": "dipole layers between amorphous silica and largely crystalline hafnia", "design": {"dopant": "Ga", "codopant": "Eu", "share": 75}, "added_cations_1e14_per_cm2": {"Eu": 5.44, "Ga": 1.81}, "method": "Learned potentials made this structure. NEP89 quenched the two films, and PET-MAD relaxed them, and then, with every mass set to 25 u, melted the middle of the stack at 5000 K, held it at 3200 K for 4.5 ps, cooled it to 1400 K in 9 ps and then to 100 K, and relaxed it. r²SCAN in VASP at 420 eV (PAW, Γ point, dipole correction) then relaxed it for up to 12 steps, towards 0.12 eV/Å. Atoms tagged 0 stayed where the potentials put them, and those tagged 2 moved as one body. A threshold shift is the vacuum step of a blank, which is the same stack with a layer of HfO₂, less this stack's. The learned potential is poor for open 4f shells, so it melted Y in place of Eu, and only the DFT relaxation tells the two apart. There Eu is trivalent, with its 4f electrons held in the core, so their levels are left out of the gap. Our DFT code has no PAW file of Eu, Gd or Yb with 4f in the core, so VASP calculated these cells. The undoped ones are our DFT code's.", "check_against_measurements": "This method missed its check: for six elements, differences between mean shifts were 0.32 V off, where 0.25 was allowed and predicting no change gives 0.44. That supports a large change's direction, and not its size. The other quantities are unchecked. No measured shift was compared for Eu. No measured shift was compared for Ga.", "limits": "There is no silicon channel, gate metal or fixed charge, and the layer was put at the interface by hand. The potentials have no explicit long-range electrostatics. PET-MAD's energies favour large dipoles more than r²SCAN's do, so it probably exaggerates differences between layers. The slab's free faces can set its gap. The melt's height is fixed by an assumed volume for each oxide, which the added thickness mostly repeats.", "note": "This is one small glass. Its step scatters from glass to glass by 0.6 to 1.2 V, depending on the layer, so only the mean of many is a prediction. A state's shares are of its weight inside VASP's PAW spheres, and another division would give other shares.", "zero_of_the_shifts": "The blank only adds HfO₂ to HfO₂, which should shift nothing, yet its vacuum step lies 0.26 ± 0.05 V from that of the stack with no layer, for an unknown cause. So the zero of these shifts is unsure by about that much, and those from the blank were mostly more negative than the measured ones.", "threshold_shift_of_all_cells_V": {"mean": -0.338, "standard_error": 0.074, "cells": 128, "mean_from_the_stack_with_no_layer": -0.073}, "r2SCAN": {"vacuum_step_hafnia_less_silica_eV": -0.968, "slab_gap_eV": 4.111, "highest_filled_state_shares": {"O": 0.89, "Si": 0.0, "Hf": 0.02, "Ga": 0.0, "Eu": 0.09}, "lowest_empty_state_shares": {"O": 0.2, "Si": 0.01, "Hf": 0.69, "Ga": 0.04, "Eu": 0.06}, "threshold_shift_V": -0.03, "largest_force_left_eV_per_angstrom": 0.74, "dopants": {"Eu": {"effective_coordination_number": 6.05, "oxygen_bond_angstrom": 2.327, "share_of_its_oxygens_on_Si": 0.39, "share_of_its_oxygens_on_Hf": 0.57}, "Ga": {"effective_coordination_number": 4.24, "oxygen_bond_angstrom": 1.891, "share_of_its_oxygens_on_Si": 0.43, "share_of_its_oxygens_on_Hf": 0.43}}, "Si_O_Si_bridges": 42, "oxygens_on_one_Si": 12, "O_O_bonds": 0}, "structure_from_the_learned_potentials": {"cell_angstrom": [10.5, 10.5, 29.0], "elements": "O O Si Si Si Si O Si O O O Si O O O O O O O O Si Si Si Si O O O O O O O Si O O O O O O Si O Si O O O Si Si Si Si O O Si Si Si O O O Si O O O O O O Si Si Si O O O O O O Hf O O O Hf O Hf O O Hf Hf O Hf O O O O Hf O Hf Hf O O O O O O O O O O O O O O O O Hf O O Hf Hf O Hf O O O O Hf Hf Hf O Hf Hf Hf Hf O O O O O O Hf O O O O Hf Hf O O Hf O O O O O O Ga O Ga O O Eu Eu Eu Eu Eu Eu O O O", "tags": "01000011111001110101001001000010001001101101101111101111101100010011000011211122222122212221112211222121211111121222211212121221121122211211212111111111111111111111", "positions_angstrom": [[1.488, 1.186, 6.943], [3.752, 1.09, 10.318], [5.208, 3.607, 6.287], [2.001, 6.512, 8.508], [0.108, 1.765, 7.637], [2.524, 10.424, 6.717], [0.094, 3.658, 11.198], [1.324, 1.794, 15.898], [4.161, 2.288, 12.655], [2.904, 0.074, 12.958], [8.28, 4.718, 11.684], [10.142, 4.735, 7.937], [2.964, 9.984, 8.236], [9.711, 8.357, 9.894], [4.834, 9.35, 9.831], [8.508, 10.286, 13.202], [0.076, 7.246, 5.143], [0.321, 8.466, 12.248], [6.92, 10.474, 6.156], [5.792, 9.653, 12.285], [5.449, 0.636, 6.489], [6.545, 5.991, 6.429], [5.455, 4.682, 14.071], [3.738, 6.014, 6.152], [5.057, 3.62, 7.903], [6.43, 3.797, 10.184], [7.717, 6.801, 5.673], [5.443, 2.107, 5.81], [2.614, 6.814, 5.319], [1.752, 9.341, 5.785], [1.732, 7.379, 9.916], [5.653, 4.68, 8.967], [9.348, 0.839, 7.128], [1.266, 7.563, 7.512], [7.059, 8.097, 10.517], [9.539, 5.99, 7.117], [3.376, 6.123, 7.737], [4.592, 7.454, 11.513], [9.576, 4.826, 10.773], [9.103, 8.836, 6.258], [5.582, 8.649, 11.061], [0.34, 1.778, 9.265], [10.342, 3.314, 7.157], [10.159, 1.125, 11.756], [7.117, 3.6, 11.673], [9.23, 7.217, 6.073], [3.26, 1.212, 11.87], [8.591, 0.766, 11.892], [4.572, 5.386, 9.974], [9.173, 4.56, 9.222], [0.488, 2.147, 10.841], [4.172, 0.146, 9.115], [4.013, 5.964, 11.404], [6.514, 3.878, 13.161], [10.241, 6.205, 11.18], [2.504, 5.498, 11.598], [0.357, 7.64, 10.806], [7.96, 9.428, 8.353], [1.946, 2.164, 11.537], [8.187, 10.438, 10.598], [6.523, 4.466, 5.861], [3.907, 4.44, 5.724], [3.986, 0.092, 5.97], [8.23, 9.02, 9.858], [1.427, 7.761, 5.895], [8.323, 10.082, 6.926], [1.875, 2.676, 14.648], [4.534, 5.348, 12.878], [5.176, 6.732, 5.962], [1.083, 5.178, 8.548], [6.45, 5.825, 8.079], [5.37, 0.556, 8.109], [5.863, 9.438, 18.104], [0.181, 0.77, 15.38], [7.561, 4.258, 22.034], [7.652, 8.044, 14.041], [0.614, 6.954, 19.746], [5.901, 5.795, 15.161], [7.562, 8.039, 23.413], [0.566, 6.792, 21.832], [4.061, 4.264, 22.044], [5.812, 5.375, 22.317], [4.06, 8.042, 23.419], [9.261, 0.44, 20.232], [5.812, 0.131, 22.326], [0.561, 4.263, 22.043], [9.311, 1.493, 23.806], [4.353, 0.33, 18.129], [2.31, 1.498, 23.813], [4.061, 2.794, 23.437], [5.812, 1.495, 23.804], [0.624, 6.802, 16.396], [7.555, 7.058, 19.723], [2.23, 2.939, 19.696], [2.312, 9.19, 23.85], [2.311, 3.943, 23.857], [5.859, 0.434, 20.194], [5.806, 2.91, 20.079], [9.308, 3.938, 23.855], [0.564, 9.517, 22.034], [4.054, 1.545, 21.85], [5.791, 5.657, 20.213], [2.31, 6.748, 23.797], [7.593, 0.25, 18.248], [7.56, 1.54, 21.848], [9.565, 2.905, 19.401], [4.174, 5.662, 18.138], [0.577, 5.432, 18.314], [9.155, 5.598, 20.048], [5.77, 4.294, 18.661], [4.416, 3.718, 14.832], [4.049, 6.793, 21.833], [7.529, 1.708, 19.679], [0.563, 8.04, 23.418], [5.813, 9.186, 23.845], [2.311, 0.136, 22.331], [7.561, 9.513, 22.027], [7.446, 3.215, 18.143], [4.175, 3.129, 18.084], [4.06, 9.518, 22.034], [9.31, 9.6, 18.651], [0.561, 2.793, 23.438], [4.111, 1.651, 19.669], [9.312, 6.743, 23.785], [0.652, 1.689, 19.692], [9.311, 5.374, 22.317], [2.311, 5.38, 22.322], [3.986, 7.038, 19.73], [4.022, 8.235, 18.077], [5.814, 3.94, 23.856], [5.845, 8.34, 16.391], [2.401, 0.428, 20.124], [5.81, 6.746, 23.784], [0.563, 1.545, 21.851], [7.561, 2.791, 23.434], [2.393, 5.604, 20.092], [9.356, 8.171, 20.084], [9.31, 9.184, 23.843], [5.863, 8.186, 19.738], [9.086, 4.565, 18.269], [9.313, 0.13, 22.327], [9.38, 5.679, 16.442], [7.56, 6.787, 21.83], [2.419, 4.314, 18.164], [10.308, 8.046, 14.916], [5.941, 0.318, 14.953], [2.263, 8.269, 15.936], [2.564, 0.63, 16.058], [7.688, 2.093, 11.858], [1.228, 2.766, 17.233], [6.714, 9.682, 13.847], [0.309, 8.081, 17.932], [9.318, 8.493, 13.419], [2.215, 5.569, 16.324], [0.425, 0.265, 18.271], [1.433, 9.728, 14.486], [2.373, 9.674, 18.016], [7.563, 7.012, 16.045], [2.662, 3.901, 13.102], [4.064, 6.976, 16.272], [4.244, 1.507, 14.806], [7.885, 8.245, 17.981], [2.213, 8.128, 19.818], [7.306, 5.728, 18.126]]}, "structure_after_r2SCAN": {"cell_angstrom": [10.5, 10.5, 29.0], "elements": "O O Si Si Si Si O Si O O O Si O O O O O O O O Si Si Si Si O O O O O O O Si O O O O O O Si O Si O O O Si Si Si Si O O Si Si Si O O O Si O O O O O O Si Si Si O O O O O O Hf O O O Hf O Hf O O Hf Hf O Hf O O O O Hf O Hf Hf O O O O O O O O O O O O O O O O Hf O O Hf Hf O Hf O O O O Hf Hf Hf O Hf Hf Hf Hf O O O O O O Hf O O O O Hf Hf O O Hf O O O O O O Ga O Ga O O Eu Eu Eu Eu Eu Eu O O O", "tags": "01000011111001110101001001000010001001101101101111101111101100010011000011211122222122212221112211222121211111121222211212121221121122211211212111111111111111111111", "positions_angstrom": [[1.488, 1.186, 6.943], [4.001, 1.267, 10.224], [5.208, 3.607, 6.287], [2.001, 6.512, 8.508], [0.108, 1.765, 7.637], [2.524, 10.424, 6.717], [0.083, 3.582, 11.209], [1.14, 1.626, 15.471], [4.09, 1.999, 12.878], [2.793, -0.225, 12.232], [8.247, 4.59, 11.689], [10.142, 4.735, 7.937], [2.964, 9.984, 8.236], [9.596, 7.813, 9.62], [4.744, 9.329, 9.868], [8.577, 10.27, 13.212], [0.076, 7.246, 5.143], [0.365, 8.598, 11.86], [6.92, 10.474, 6.156], [5.868, 9.719, 12.251], [5.449, 0.636, 6.489], [6.545, 5.991, 6.429], [5.734, 4.303, 13.781], [3.738, 6.014, 6.152], [5.057, 3.62, 7.903], [6.467, 3.72, 10.058], [7.717, 6.801, 5.673], [5.443, 2.107, 5.81], [2.614, 6.814, 5.319], [1.752, 9.341, 5.785], [1.791, 7.306, 9.913], [5.653, 4.68, 8.967], [9.348, 0.839, 7.128], [1.266, 7.563, 7.512], [6.962, 8.052, 10.402], [9.539, 5.99, 7.117], [3.376, 6.123, 7.737], [4.66, 7.475, 11.659], [9.596, 4.781, 10.84], [9.103, 8.836, 6.258], [5.577, 8.673, 11.064], [0.309, 1.747, 9.264], [10.342, 3.314, 7.157], [10.383, 1.05, 11.827], [7.23, 3.344, 11.44], [9.23, 7.217, 6.073], [3.32, 1.186, 11.72], [8.818, 0.614, 11.828], [4.62, 5.428, 9.978], [9.212, 4.618, 9.265], [0.585, 2.114, 10.834], [4.172, 0.146, 9.115], [4.153, 5.966, 11.444], [6.532, 3.212, 12.906], [10.337, 6.105, 11.369], [2.653, 5.616, 11.788], [0.351, 7.488, 10.653], [7.96, 9.428, 8.353], [2.102, 2.252, 11.34], [8.691, 10.005, 10.684], [6.523, 4.466, 5.861], [3.907, 4.44, 5.724], [3.986, 0.092, 5.97], [8.264, 8.767, 9.757], [1.427, 7.761, 5.895], [8.323, 10.082, 6.926], [1.324, 2.676, 14.283], [4.91, 5.22, 12.713], [5.176, 6.732, 5.962], [1.083, 5.178, 8.548], [6.45, 5.825, 8.079], [5.37, 0.556, 8.109], [6.328, 9.339, 16.942], [0.09, 0.448, 15.088], [8.018, 4.078, 21.113], [7.765, 7.715, 13.194], [1.012, 6.835, 18.877], [6.492, 5.264, 14.816], [8.019, 7.859, 22.492], [1.024, 6.612, 20.91], [4.519, 4.084, 21.122], [6.269, 5.195, 21.396], [4.517, 7.862, 22.498], [9.677, 0.249, 19.34], [6.269, -0.05, 21.404], [1.019, 4.083, 21.122], [9.768, 1.313, 22.885], [4.767, 0.213, 17.187], [2.768, 1.318, 22.892], [4.518, 2.614, 22.516], [6.269, 1.315, 22.882], [1.021, 6.582, 15.587], [7.998, 6.916, 18.819], [2.724, 2.758, 18.872], [2.769, 9.01, 22.929], [2.768, 3.762, 22.935], [6.26, 0.296, 19.304], [6.25, 2.78, 19.125], [9.765, 3.758, 22.934], [1.021, 9.337, 21.112], [4.511, 1.365, 20.929], [6.232, 5.488, 19.272], [2.767, 6.568, 22.876], [8.019, 0.087, 17.4], [8.017, 1.36, 20.927], [9.864, 2.725, 18.774], [4.559, 5.463, 17.256], [1.114, 5.372, 17.438], [9.705, 5.443, 19.155], [6.253, 4.138, 17.708], [4.57, 3.668, 14.688], [4.507, 6.613, 20.912], [7.973, 1.551, 18.806], [1.02, 7.86, 22.497], [6.271, 9.006, 22.924], [2.769, -0.044, 21.41], [8.019, 9.333, 21.106], [7.921, 3.019, 17.229], [4.595, 2.892, 17.18], [4.517, 9.337, 21.112], [9.712, 9.455, 17.732], [1.018, 2.613, 22.517], [4.572, 1.462, 18.818], [9.77, 6.563, 22.864], [1.04, 1.571, 18.827], [9.769, 5.194, 21.396], [2.768, 5.2, 21.401], [4.524, 6.9, 18.806], [4.537, 8.046, 17.082], [6.272, 3.76, 22.935], [6.257, 8.119, 15.272], [2.857, 0.266, 19.243], [6.267, 6.566, 22.863], [1.02, 1.365, 20.93], [8.018, 2.611, 22.513], [2.88, 5.387, 19.22], [9.752, 8.022, 19.168], [9.767, 9.003, 22.922], [6.33, 8.032, 18.747], [9.609, 4.27, 17.436], [9.77, -0.05, 21.405], [9.911, 5.305, 15.634], [8.017, 6.607, 20.908], [2.843, 4.202, 17.504], [10.326, 7.777, 14.401], [6.305, 0.015, 15.123], [2.556, 8.056, 15.081], [2.568, 0.67, 15.484], [7.949, 1.895, 11.334], [1.086, 2.624, 16.85], [6.812, 9.354, 13.793], [0.729, 7.932, 17.106], [9.381, 8.487, 12.955], [2.537, 5.32, 15.264], [0.856, 0.062, 17.541], [1.497, 9.646, 13.852], [2.789, 9.457, 17.228], [8.158, 6.677, 15.205], [2.703, 3.892, 13.227], [4.447, 6.728, 15.27], [4.652, 1.459, 15.149], [8.28, 8.094, 17.022], [2.72, 7.889, 18.932], [7.867, 5.502, 17.328]]}, "run_times": ["melt and quench of 2 cells with the learned potential PET-MAD, 64 runs (164 atoms): 2,820 to 4,438 s each on 4 vCPUs (AMD EPYC, Intel Xeon).", "r²SCAN relaxation in VASP, 128 runs (164 atoms): 998 to 4,667 s each on 16 vCPUs (AMD EPYC, Intel Xeon).", "HSE06 single point in VASP, 4 runs (164 atoms): 1,735 to 1,908 s each on 16 vCPUs (AMD EPYC, Intel Xeon)."]}